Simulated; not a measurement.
{"formula": "Y3Co4Si4", "space_group": "Immm", "property": "Bader charges", "method": {"name": "r²SCAN, with Bader's analysis of the density", "program": "our DFT code", "known_error": "In our tests on over 100 crystals, our DFT code's and VASP's mean charges of an element differed by 0.01 e in the median, and by about 0.3 e at most, in perchlorates, where our DFT code's match a calculation with all the electrons."}, "notes": ["Sites are numbered by element in the order of the structure's list, and are given only where an element's atoms differ by 0.05 e or more.", "A Bader charge is not an oxidation state: in a salt it's usually smaller, and in an alloy it also counts how the atoms share the space.", "Our own script averages the atoms' charges, and gives any maximum of the density on a bond between two like atoms of a non-metal or metalloid to those atoms.", "Electrons between the atoms, as in an electride, count as an atom's unless the density has a maximum there.", "The remaining notes are on the crystal's structure and ground state.", "r²SCAN puts the magnetic metals Cr, Fe and Co too low in energy beside many of their compounds, so one that has been made can seem unstable, most of all where that element is among its competing phases.", "r²SCAN can give a metal moments that are too large, or that the real one lacks, and can choose the wrong order."], "structure": {"cell": {"a": 3.869, "b": 3.949, "c": 23.449}, "sites": [["Y", "2a", 0, 0, 0], ["Y", "4j", 0.5, 0, 0.3519], ["Co", "4i", 0, 0, 0.25], ["Co", "4j", 0.5, 0, 0.0999], ["Si", "4i", 0, 0, 0.4491], ["Si", "4j", 0.5, 0, 0.1993]], "relaxed_in": "r²SCAN", "starting_structure": "a calculated one from the Alexandria database"}, "values": {"mean_charges_e": {"Y": 1.71, "Co": -0.77, "Si": -0.51}, "charges_of_unlike_sites_e": {"Co1": -0.62, "Co2": -0.93, "Si1": -0.81, "Si2": -0.21}, "mean_basin_volumes_Å3": {"Y": 14.5, "Co": 16.1, "Si": 17.7}}, "ground_state": {"method": "r²SCAN", "program": "our DFT code", "energy_above_hull_meV_per_atom": 72, "magnetic_order": "ferromagnetic"}, "run_times": {"this_property": ["Our DFT code, r²SCAN single point with Bader charges, 2 runs (11 atoms, 640 k-points, spin-polarised): 54 s to 1.7 min each on 16 vCPUs (AMD EPYC)."]}}